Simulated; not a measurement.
{"formula": "Sr3Fe2N4", "space_group": "Pnna", "property": "orbital make-up of the electronic states", "method": {"name": "r²SCAN, with Löwdin's projections of the states", "program": "our DFT code", "known_error": "In our tests on 61 crystals, our DFT code and VASP agreed within 0.05 eV on a centre and 1 point on a share nine times in ten, but another choice of orbitals often changes a share by 10 to 60% of itself, and typically moves a centre by 0.1 eV, or by 0.3 for an early metal's d and 0.7 for a metal's p."}, "notes": ["Our DFT code projects the states on free atoms' orbitals, made orthogonal by Löwdin's method, and our own script averages over energy, so counts and shares are approximate.", "A shell's centre is the mean energy of the middle 80% of its filled states, over all its element's atoms, and its marks are the means around their 10% and 90% points. Its count includes its share of the bonds, so a formally empty shell has one too.", "What a shell has below the lowest energy that is counted, as in the 2s bands of N, O and F, is left out, so its count can be short.", "Energies are from the valence-band top, and states are counted down to −12 eV. A shell may have gaps between its marks, so its centre is a mean and needn't be a level. Weight in a distant band can pull a mark far out, and the centre too.", "The shares of the highest filled and the lowest empty state are means over any states that are degenerate with them. Those within 0.3 eV can differ, since a flatter band nearby can outweigh that state.", "The rest of the states lies in shells that aren't named, such as most elements' outer s, or in no orbital, as between the atoms. Most metals' empty p shells aren't projected on, so their neighbours' counts and shares take in part of that weight.", "The empty d shell of Sr is projected on for the shares, and not for the counts.", "The d shell of Sr is wide enough to take in part of the neighbours' states, so its weight in the filled states can be too high.", "The remaining notes are on the crystal's structure and ground state.", "r²SCAN can choose the wrong magnetic order, or give one to a crystal that really has none."], "caution": "The crystal's structure or ground state is in some doubt; see the notes after the results.", "values": {"filled_shells": {"Fe 3d": {"electrons_per_atom": 6.1, "centre_eV": -3.7, "lower_mark_eV": -5.2, "upper_mark_eV": -1.0}, "N 2p": {"electrons_per_atom": 4.6, "centre_eV": -2.96, "lower_mark_eV": -4.9, "upper_mark_eV": -0.8}}, "shares_within_0.3_eV_of_the_valence_band_top_percent": {"N 2p": 57, "Fe 3d": 28, "Sr 4d": 11, "the rest": 4}, "shares_within_0.3_eV_of_the_conduction_band_bottom_percent": {"Fe 3d": 65, "Sr 4d": 18, "N 2p": 12, "the rest": 6}, "shares_of_the_highest_filled_state_percent": {"N 2p": 63, "Fe 3d": 25, "Sr 4d": 7, "the rest": 5}, "shares_of_the_lowest_empty_state_percent": {"Fe 3d": 67, "Sr 4d": 13, "N 2p": 9, "the rest": 11}}, "structure": {"cell": {"a": 5.958, "b": 9.823, "c": 9.573}, "sites": [["Sr", "4c", 0.25, 0, 0.0985], ["Sr", "8e", 0.1145, 0.1553, 0.4182], ["Fe", "4c", 0.25, 0, 0.7692], ["Fe", "4d", 0.6608, 0.25, 0.25], ["N", "8e", 0.0081, 0.0924, 0.6683], ["N", "8e", 0.1354, 0.647, 0.6222]], "relaxed_in": "r²SCAN", "starting_structure": "a calculated one from the Materials Project"}, "ground_state": {"method": "r²SCAN", "program": "our DFT code", "energy_above_hull_meV_per_atom": 5, "magnetic_order": "antiferromagnetic"}, "notes_on_the_results": {"notes": ["The remaining notes are on the crystal's structure and ground state.", "Without a U, the gap in r²SCAN of a compound with moments on an open d shell can be several times too narrow."]}, "run_times": {"this_property": ["Our DFT code, r²SCAN single point with density of states, 2 runs (72 atoms, 3×3×3 k-mesh, 6×6×6 k-mesh for the density of states, spin-polarised): 12 to 15 min each on 16 vCPUs (AMD EPYC).", "Of these, the runs added for the analysis of the shells (methods run: r²SCAN) used 3.1 vCPU-hours.", "Of these, the runs added for the analysis of the band edges (methods run: r²SCAN) used 4.0 vCPU-hours.", "A calculation may also rest on runs that weren't added for it."]}}